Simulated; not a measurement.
{"formula": "MnFe3B4", "space_group": "Pmm2", "property": "magnetic ground state among collinear orders", "method": {"name": "r²SCAN", "program": "dft", "known_error": "On metals of V to Ni other than oxides and halides in our tests, it told rightly whether a magnet has a net moment or is an antiferromagnet in 82 of 96, made strong magnets' net moments 14% too large on average, and gave moments to 13 of 22 that have no magnetic order. Its competing phases and elements may have used one too. Put on one zero, their energies agreed within 0.13 meV per atom in nine of ten, but about one magnetic run in fifty ended in another state."}, "notes": ["The moments are spins alone, and a site's is that within a sphere whose radius is about 0.4 of its atom's shortest bond.", "A label such as Fe1 counts that element's sites, in the structure's order.", "Moments that are too large can reverse the polarisation's sign, as they do in iron.", "r²SCAN puts the magnetic metals Cr, Fe and Co too low in energy beside many of their compounds, so one that has been made can seem unstable, most of all where that element is among its competing phases.", "In our tests r²SCAN made most magnetic metals' net moments too large, a few by over half. A weak moment can be several times too large, and even a large one may not be real."], "caution": "Some of these results are doubtful; see the notes after them.", "values": {"magnetic_order": "ferromagnetic", "kind_of_order_is_decided_in_this_method": true, "net_moment_μB_per_formula_unit": 8.29, "magnetisation_T": 1.47, "site_moments_μB": {"Mn": 2.41, "Fe1": 2.05, "Fe2": 2.07, "Fe3": 2.0, "B1": -0.05, "B2": -0.07, "B3": -0.05, "B4": -0.09}, "spin_polarisation_at_fermi_level_percent": -36, "list_of_orders": [{"order": "parallel spins", "energy_meV_per_magnetic_atom": 0}, {"order": "spins opposed in none of the Fe1–Fe2 pairs at 2.60 Å, all of the Fe1–Fe3 pairs at 2.66 Å and none of the Fe2–Mn pairs at 2.68 Å", "energy_meV_per_magnetic_atom": 31}, {"order": "spins opposed in none of the Fe1–Fe2 pairs at 2.60 Å, none of the Fe1–Fe3 pairs at 2.66 Å and all of the Fe2–Mn pairs at 2.68 Å", "energy_meV_per_magnetic_atom": 33}, {"order": "spins opposed in all of the Fe1–Fe2 pairs at 2.60 Å, none of the Fe1–Fe3 pairs at 2.66 Å and all of the Fe2–Mn pairs at 2.68 Å", "energy_meV_per_magnetic_atom": 71}, {"order": "Fe opposed to Mn (spins opposed in none of the Fe1–Fe2 pairs at 2.60 Å, none of the Fe1–Fe3 pairs at 2.66 Å and all of the Fe2–Mn pairs at 2.68 Å)", "energy_meV_per_magnetic_atom": 126}]}, "structure": {"cell": {"a": 2.926, "b": 2.935, "c": 7.627}, "sites": [["Mn", "1a", 0, 0, 0], ["Fe", "1b", 0, 0.5, 0.4998], ["Fe", "1c", 0.5, 0, 0.2937], ["Fe", "1d", 0.5, 0.5, 0.7914], ["B", "1a", 0, 0, 0.7121], ["B", "1b", 0, 0.5, 0.2133], ["B", "1c", 0.5, 0, 0.5802], ["B", "1d", 0.5, 0.5, 0.0807]], "relaxed_in": "r²SCAN", "starting_structure": "a guess, made by putting other elements into another crystal's structure, and relaxing or resizing it with learned potentials"}, "ground_state": {"method": "r²SCAN", "program": "dft", "energy_above_hull_meV_per_atom": 2}, "notes_on_the_results": {"notes": ["By their coarse meshes of k-points, the list's energies can be several meV off.", "The polarisation is averaged over about 0.1 eV, and is negative since it favours the minority spin.", "This is the lowest state found from 40 collinear starts. The list's distances and energies, per Mn or Fe atom, are from rougher runs with fewer k-points, on the structure relaxed from parallel spins. The list leaves out further states, from +52 up."]}}